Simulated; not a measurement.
{"formula": "KNaSe5", "space_group": "Cm", "property": "effective masses", "method": {"name": "r²SCAN+rVV10 without spin–orbit coupling or phonons, as the bare bands' conductivity masses, averaged over each edge's carriers at 300 K", "program": "The DFT code and BoltzTraP2 26.3.1", "known_error": "In our tests against HSE06 with spin–orbit coupling, r²SCAN's mean masses were 8% off for the electrons of 12 semiconductors and 13% off for the holes of nine, which were mostly too light."}, "notes": ["A carrier's mass is the harmonic mean over directions.", "The distance to the next band is the least at one k-point, among the states within 0.1 eV of the edge.", "Coordinates of k are in the reciprocal axes of the conventional cell."], "caution": "The crystal's structure or ground state is in some doubt; see the notes after the results.", "structure": {"cell": {"a": 9.98, "b": 8.106, "c": 5.072, "beta": 114.55}, "sites": [["K", "2a", 0, 0, 0], ["Na", "2a", 0.3866, 0, 0.7474], ["Se", "2a", 0.6835, 0, 0.349], ["Se", "4b", 0.0927, 0.2677, 0.5971], ["Se", "4b", 0.2696, 0.2535, 0.0845]], "relaxed_in": "r²SCAN+rVV10", "starting_structure": "a calculated one from the Open Quantum Materials Database"}, "values": {"electron_mass_mₑ": 0.36, "electron_masses_by_direction_mₑ": {"at 24° from [101]": 0.15, "along b": 1.1, "at 15° from [10−1]": 1.4}, "electron_density_of_states_mass_mₑ": 0.99, "effective_density_of_conduction_states_at_300_K_per_cm3": 2.5e+19, "conduction_bottom_at": "near k = (0, 0.53, 0.5)", "distance_to_the_next_conduction_band_eV": 0.42, "hole_mass_mₑ": 0.43, "hole_masses_by_direction_mₑ": {"along b": 0.24, "at 11° from the normal to the ab plane": 0.47, "at 11° from a": 1.3}, "hole_density_of_states_mass_mₑ": 0.51, "effective_density_of_valence_states_at_300_K_per_cm3": 9.2e+18, "valence_top_at": "Γ", "distance_to_the_next_valence_band_eV": 1.01}, "ground_state": {"method": "r²SCAN+rVV10", "program": "dft", "energy_above_hull_meV_per_atom": 26, "magnetic_order": "none"}, "notes_on_the_results": {"notes": ["The remaining notes are on the crystal's structure and ground state.", "At its size, the gap in r²SCAN+rVV10 is typically 20 to 40% too narrow, by our tests, and can be under half the real one."]}, "run_times": {"this_property": ["r²SCAN+rVV10 single point with band energies, 5 runs (7 atoms, 120 k-points): from 9 s (bands at 268 k-points) to 19 s (bands at 320 k-points) on 16 vCPUs (Intel Xeon), summing to 75 s.", "r²SCAN+rVV10 single point with band energies (7 atoms, 120 k-points, bands at 1 k-point): 14 s on 4 vCPUs (Intel Xeon).", "BoltzTraP2, band interpolation and Boltzmann transport (7 atoms, 2 bands, 612 irreducible k-points): 4 s on 4 vCPUs (AMD EPYC).", "Together these used 21 vCPU-minutes."]}}